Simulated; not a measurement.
{"formula": "SrBiRuO6", "space_group": "P-31c", "property": "relaxed structure and formation energy", "method": {"name": "r²SCAN", "program": "dft", "known_error": "On oxides and halides in our tests, it missed measured formation enthalpies by 0.07 eV per atom and volumes by 1% on average. Its competing phases and elements may have used one too. Put on one zero, their energies agreed within 0.13 meV per atom in nine of ten, but about one magnetic run in fifty ended in another state."}, "notes": ["A learned potential took the relaxation's first steps, and DFT finished it. No distortion of lower symmetry was looked for, except any that an order of spins or orbitals brings, so the crystal may be unstable against one.", "The values with spin–orbit coupling rest on a further run, with no atom moved and the spins started along c. All the others leave it out. In our tests on four compounds of Pb, formation energies lay 0.12 eV per atom below measured enthalpies on average without the coupling, and 0.03 below with it.", "The hull is built from a list of measured and predicted phases of these elements, in the same method. Most of those were relaxed by a learned potential and then loosely by DFT, which in a few left the potential's cell as it was.", "In our tests the cohesive energies of 22 transition metals missed by 0.4 eV per atom on average, and a compound carries its elements' errors in proportion.", "Without spin–orbit coupling, which lowers free atoms of Tl, Pb, Bi and Po, the cohesive energy is too high.", "Our list of phases has no other structure of this formula, so none was compared.", "Its gap is called direct or indirect in the zone of the magnetic cell, which is twice as large as the crystal's primitive cell and folds its bands.", "The magnetic orders were compared without spin–orbit coupling, which is strong on Ru, and can change which is lowest.", "r²SCAN can choose the wrong magnetic order, or give one to a crystal that really has none."], "caution": "Some of these results are doubtful; see the notes after them.", "values": {"formation_energy_eV_per_atom": -1.572, "energy_above_hull_meV_per_atom": 18, "cohesive_energy_eV_per_atom": 4.62, "band_gap_eV": 0.84, "gap_is_direct": false, "least_direct_gap_eV": 1.01, "density_g_per_cm3": 6.1, "volume_Å3_per_atom": 14.93, "magnetic_order": "antiferromagnetic", "kind_of_order_is_decided_in_this_method": true, "net_moment_μB_per_formula_unit": 0.0, "formation_energy_with_spin_orbit_eV_per_atom": -1.521, "band_gap_with_spin_orbit_eV": 0.84, "dimensions_of_bonding": 3, "is_polar": false, "nearest_neighbours_Å": {"Ru–O": 1.95, "Bi–O": 2.13, "Sr–O": 2.54}, "neighbours": {"Sr": "6 O at 2.54 Å [SrO₆ octahedron, angles 87 to 93°]", "Bi": "6 O at 2.13 Å [BiO₆ octahedron, angles 76 to 95°]", "Ru": "6 O at 1.95 Å [RuO₆ octahedron, angles 84 to 95°]", "O": "1 Ru at 1.95 Å, 1 Bi at 2.13 Å (Ru–O–Bi 100°) and 1 Sr at 2.54 Å"}, "shortest_distances_of_other_pairs_Å": {"Bi–Ru": 3.12}, "lowest_mixture_of_other_formulas": [{"formula": "SrRu2O6", "space_group": "P-31m", "share_of_atoms": 0.5, "formation_energy_eV_per_atom": -1.666, "structure_is_from": "the Materials Project"}, {"formula": "Sr2Bi2O7", "space_group": "Imma", "share_of_atoms": 0.306, "formation_energy_eV_per_atom": -1.875, "structure_is_by_analogy": true}, {"formula": "BiO2", "space_group": "C2/c", "share_of_atoms": 0.167, "formation_energy_eV_per_atom": -1.1, "structure_is_from": "the Materials Project"}, {"formula": "O2", "space_group": "C2/m", "share_of_atoms": 0.028, "formation_energy_eV_per_atom": -0.028, "structure_is_from": "the Materials Project"}], "energy_above_that_mixture_meV_per_atom": 18}, "structure": {"cell": {"a": 5.406, "c": 10.621}, "sites": [["Sr", "2b", 0, 0, 0], ["Bi", "2c", "1/3", "2/3", 0.25], ["Ru", "2d", "2/3", "1/3", 0.25], ["O", "12i", 0.0248, 0.3847, 0.6456]], "relaxed_in": "r²SCAN", "before_relaxation": {"source": "a calculated one from the Alexandria database", "space_group": "P-31c", "cell": {"a": 5.559, "c": 10.51}, "sites": [["Sr", "2b", 0, 0, 0], ["Bi", "2c", "1/3", "2/3", 0.25], ["Ru", "2d", "2/3", "1/3", 0.25], ["O", "12i", 0.0388, 0.3858, 0.6454]]}}, "notes_on_the_results": {"notes": ["Through its 6 O, Sr shares corners with 6 Bi and 6 Ru. Through its 6 O, Bi shares edges with 3 Ru, and corners with 6 Sr. Through its 6 O, Ru shares edges with 3 Bi, and corners with 6 Sr.", "The formation energy is relative to fcc Sr (ferromagnetic in r²SCAN, unlike the real metal; the moments lower that metal by about 8 meV per Sr atom), rhombohedral Bi, hcp Ru and O₂ molecules.", "A non-collinear magnetic order, of which none was calculated, is likely to be lower.", "Without a U, the gap in r²SCAN of a compound with moments on an open d shell can be several times too narrow."]}, "run_times": {"relaxation_and_ground_state": ["The learned potential PET-MAD, first guess at the structure, which DFT may not use (18 atoms): 19 s on 4 vCPUs (AMD EPYC).", "r²SCAN single point, 6 runs (18 atoms): from 9 s (48 k-points, light settings) to 22 s (96 k-points, spin-polarised, light settings) on 4 vCPUs (AMD EPYC), summing to 96 s.", "r²SCAN single point, 7 runs (spin-polarised): from 9 s (18 atoms, 196 k-points) to 27 s (36 atoms, 72 k-points) on 16 vCPUs (AMD EPYC), summing to 1.8 min.", "r²SCAN relaxation, 2 runs (spin-polarised, 5 steps): 22 s (18 atoms, 196 k-points) and 29 s (36 atoms, 45 k-points) on 16 vCPUs (AMD EPYC).", "r²SCAN single point with band energies, 3 runs (36 atoms, spin-polarised): from 18 s (24 k-points, bands at 10 k-points) to 73 s (72 k-points, bands at 94 k-points) on 16 vCPUs (AMD EPYC), summing to 2.1 min.", "r²SCAN+SOC single point with band energies (36 atoms, 24 k-points, bands at 10 k-points): 5.3 min on 16 vCPUs (AMD EPYC).", "Together these used 2.8 vCPU-hours."]}}